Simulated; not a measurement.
{"formula": "Er5Mo2O12", "space_group": "C2", "property": "effective masses", "method": {"name": "r²SCAN+U without spin–orbit coupling or phonons, as the bare bands' conductivity masses, averaged over each edge's carriers at 300 K", "program": "Our DFT code and BoltzTraP2 26.3.1"}, "notes": ["A carrier's mass is the harmonic mean over directions.", "The distance to the next band is the least at one k-point, among the states within 0.1 eV of the edge.", "The masses are averaged over magnetic domains.", "Real 4f levels, which are left out, can lie within the gap, and then take the place of a band edge.", "The moments are held in their order, which a real crystal may have lost at 300 K. Another order, even of nearly the same energy, can halve or double a heavy mass.", "Values are capped at 50 mₑ. A heavier mass is only rough, and the interpolation's noise can make it far too light.", "These masses can depend strongly on the U, and with the same U two codes differed by a quarter in one of our tests. Real carriers in such a crystal may hop as small polarons, which are left out.", "The remaining notes are on the crystal's structure and ground state.", "Er is calculated as trivalent, with its 4f electrons held in the core, so their moment and levels are left out. Its PAW file is pslibrary's, regenerated with an added f projector that was set by agreement with VASP.", "The gap in r²SCAN+U may be too narrow, but a U on Mo or W can also open a gap in a crystal that is really a metal.", "r²SCAN+U can choose the wrong magnetic order, or give one to a crystal that really has none.", "A U can give moments to a compound with one d electron that really has none, as it does the metal SrVO₃, and VO₂, whose ions really pair.", "With a U, an order of the d orbitals can distort a crystal far more than it really does."], "caution": "Some of these results are doubtful; see the notes after them.", "structure": {"cell": {"a": 12.12, "b": 5.702, "c": 7.407, "beta": 107.99}, "sites": [["Er", "2a", 0, 0, 0], ["Er", "4c", 0.1862, 0.4955, 0.3214], ["Er", "4c", 0.1958, 0.4996, 0.8615], ["Mo", "2b", 0, 0.2054, 0.5], ["Mo", "2b", 0, 0.7613, 0.5], ["O", "4c", 0.0003, 0.4869, 0.6861], ["O", "4c", 0.0014, 0.9852, 0.2955], ["O", "4c", 0.1531, 0.2496, 0.0718], ["O", "4c", 0.1559, 0.7452, 0.0761], ["O", "4c", 0.1607, 0.2504, 0.5838], ["O", "4c", 0.1701, 0.7328, 0.5855]], "relaxed_in": "r²SCAN+U (U = 2.7 eV on Mo)", "starting_structure": "a calculated one from the Materials Project"}, "values": {"electron_mass_mₑ": 3.0, "electron_masses_by_direction_mₑ": {"at 3° from a": 1.9, "along b": 3.0, "at 3° from the normal to the ab plane": 8.8}, "electron_density_of_states_mass_mₑ": 2.7, "effective_density_of_conduction_states_at_300_K_per_cm3": 1.1e+20, "distance_to_the_next_conduction_band_of_its_spin_eV": 0.11, "hole_mass_mₑ": 25, "hole_masses_by_direction_mₑ": {"at 4° from a": 12, "along b": 44, "at 4° from the normal to the ab plane": "over 50"}, "hole_density_of_states_mass_mₑ": 13, "effective_density_of_valence_states_at_300_K_per_cm3": 1.2e+21, "distance_to_the_next_valence_band_of_its_spin_eV": 0.82}, "ground_state": {"method": "r²SCAN+U", "program": "our DFT code", "energy_above_hull_meV_per_atom": 0, "magnetic_order_without_4f_moments": "antiferromagnetic"}, "notes_on_the_results": {"notes": ["Holes: 11.9 mₑ at 4° from a, 43.7 along b and 88 at 4° from the normal to the ab plane, with a harmonic mean of 25.4. Their density-of-states mass, with all bands and valleys, is 13.1 mₑ. At the edge's own wavevector, the next band of its spin lies 0.92 eV lower. Among the states within 0.1 eV of the edge, that vertical distance falls to about 0.82 eV.", "The magnetic cell is twice as large as the crystal's primitive cell. That folds the bands, so the next band can be the same one, brought from another wavevector.", "The remaining notes are on the crystal's structure and ground state.", "The crystal's relaxation began in space group C2/m with 19 atoms in the primitive cell, and didn't keep that symmetry."], "on_the_method": {"known_error": "We have no test on magnets or on bands as narrow as its electrons' and holes', whose masses depend strongly on the functional and the U, and whose real carriers often hop as small polarons."}}, "run_times": {"this_property": ["Our DFT code, r²SCAN+U single point with band energies, 5 runs (38 atoms, 200 k-points, spin-polarised): from 4.2 min (bands at 55 k-points) to 12 min (bands at 320 k-points) on 16 vCPUs (AMD EPYC), summing to 40 min.", "BoltzTraP2, band interpolation and Boltzmann transport (38 atoms, 8 bands, 303 irreducible k-points): 6 s on 4 vCPUs (AMD EPYC).", "Together these used 11 vCPU-hours."]}}